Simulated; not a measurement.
{"formula": "Sc2MnSi2", "space_group": "C2/m", "property": "magnetic ordering temperature, exchange couplings and magnons", "method": {"name": "r²SCAN linear response, with a classical Monte Carlo", "program": "The DFT code and UppASD 6.0.2"}, "notes": ["These values belong to the calculated collinear order, which may well not be the real one, and another order would have others.", "The spins are turned slightly, with all the electrons free to relax, and the energy is mapped on E = −Σ J e·e over pairs of unit vectors, so a positive J favours parallel spins.", "The Curie–Weiss temperature is much rougher than an ordering temperature, and can have the wrong sign where couplings compete.", "A coupling's neighbours are the number of such pairs that an atom of its first site has, on average.", "An element's sites are numbered as they come in the structure.", "The remaining notes are on the crystal's structure and ground state.", "r²SCAN can give a metal moments that are too large, or that the real one lacks, and can choose the wrong order."], "caution": "Some of these results are doubtful; see the notes after them.", "structure": {"cell": {"a": 10.208, "b": 4.003, "c": 9.495, "beta": 117.76}, "sites": [["Sc", "4i", 0.0066, 0, 0.1777], ["Sc", "4i", 0.1844, 0, 0.6073], ["Mn", "4i", 0.2758, 0, 0.1326], ["Si", "4i", 0.366, 0, 0.9342], ["Si", "4i", 0.4832, 0, 0.6167]], "relaxed_in": "r²SCAN", "starting_structure": "a calculated one from the Alexandria database"}, "values": {"neel_temperature_K": 687, "mean_field_temperature_K": 948, "curie_weiss_temperature_K": -69, "model_keeps_the_order": true, "magnon_bandwidth_meV": 263, "fastest_magnon_speed_km_per_s": 71, "slowest_magnon_speed_km_per_s": 37, "mean_spins_with_what_they_induce_μB": {"Mn": 2.7}, "chief_couplings": [{"pair": "Mn–Mn", "distance_Å": 3.06, "neighbours": 2, "spins": "opposed", "J_meV": -12.6}, {"pair": "Mn–Mn", "distance_Å": 4.0, "neighbours": 2, "spins": "parallel", "J_meV": 45.2}, {"pair": "Mn–Mn", "distance_Å": 4.98, "neighbours": 1, "spins": "opposed", "J_meV": -13.4}, {"pair": "Mn–Mn", "distance_Å": 5.48, "neighbours": 4, "spins": "parallel", "J_meV": 15.0}, {"pair": "Mn–Mn", "distance_Å": 6.32, "neighbours": 1, "spins": "opposed", "J_meV": -42.3}, {"pair": "Mn–Mn", "distance_Å": 6.39, "neighbours": 2, "spins": "opposed", "J_meV": -16.6}]}, "ground_state": {"method": "r²SCAN", "program": "dft", "energy_above_hull_meV_per_atom": 1, "magnetic_order": "antiferromagnetic"}, "notes_on_the_results": {"notes": ["In this calculation it is a metal. The moment on Sc2 (0.24 μB) counts as induced, and not as a spin. Induced moments are by Hirshfeld's partitioning.", "All of one atom's couplings add up to: Mn +245 meV. In such a sum each counts as positive where it favours this order. The model fades them out between 12 and 24 Å, and each sum is of the faded ones, though the chief couplings are given whole. In the model, parallel spins lie 131 meV per spin above this order, with the structure held.", "In the model this order is stable against every small turn, so no spiral, canting or other order lies lower.", "The magnons are from linear spin-wave theory without anisotropy. The higher magnons would be broadened by the electrons' spin flips.", "The response is on a k-mesh of 675 points, with a smearing of 0.1 eV.", "A metal's distant couplings converge slowly. In our test on 142 metals of up to 16 atoms, by the force theorem, a k-mesh 1.5 times as fine, with the couplings faded out by 36 Å, changed the mean-field temperature by a median 1%. It changed those stiffnesses and magnon speeds that we would give as values by a median 3%, and one in ten by over 14%, and it reversed the order's stability against small turns in 9 of the metals."]}, "run_times": {"this_property": ["r²SCAN single point (10 atoms, 100 k-points, spin-polarised, light settings): 19 s on 4 vCPUs (AMD EPYC).", "r²SCAN single point with exchange couplings (10 atoms, 675 k-points, spin-polarised): 9.5 min on 16 vCPUs (Intel Xeon).", "UppASD, classical Heisenberg Monte Carlo temperature scan with the model's ground state and spin waves (2 spins and 678 couplings per cell, supercells of some thousands of spins): 5.7 min on 2 vCPUs (AMD EPYC).", "Together these used 2.7 vCPU-hours."]}}